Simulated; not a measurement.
{"formula": "Ti2Ni", "space_group": "Fd-3m", "property": "Bader charges", "method": {"name": "r²SCAN, with Bader's analysis of the density", "program": "our DFT code", "known_error": "In our tests on over 100 crystals, our DFT code's and VASP's mean charges of an element differed by 0.01 e in the median, and by about 0.3 e at most, in perchlorates, where our DFT code's match a calculation with all the electrons."}, "notes": ["Sites are numbered by element in the order of the structure's list, and are given only where an element's atoms differ by 0.05 e or more.", "A Bader charge is not an oxidation state: in a salt it's usually smaller, and in an alloy it also counts how the atoms share the space.", "Our own script averages the atoms' charges, and gives any maximum of the density on a bond between two like atoms of a non-metal or metalloid to those atoms.", "Electrons between the atoms, as in an electride, count as an atom's unless the density has a maximum there."], "caution": "The crystal's structure or ground state is in some doubt; see the notes after the results.", "structure": {"origin_choice": 2, "cell": {"a": 11.24}, "sites": [["Ti", "16c", 0, 0, 0], ["Ti", "48f", 0.4385, 0.125, 0.125], ["Ni", "32e", 0.2165, 0.2165, 0.2165]], "relaxed_in": "r²SCAN", "starting_structure": "a measured one from the Crystallography Open Database"}, "values": {"mean_charges_e": {"Ti": 0.98, "Ni": -1.93}, "charges_of_unlike_sites_e": {"Ti1": 1.19, "Ti2": 0.91}, "mean_basin_volumes_Å3": {"Ti": 12.4, "Ni": 19.4}, "electrons_outside_the_atoms_per_formula_unit": 0.03}, "ground_state": {"method": "r²SCAN", "program": "our DFT code", "energy_above_hull_meV_per_atom": 0, "magnetic_order": "ferromagnetic", "kind_of_order_is_decided_in_this_method": false}, "notes_on_the_results": {"notes": ["The density has maxima away from the nuclei, whose 0.03 electrons per formula unit belong to no atom.", "The remaining notes are on the crystal's structure and ground state.", "The magnetic order is undecided, since the lowest states are too close to rank with confidence. DFT often gives a metal weak moments that the real one lacks, so this one's may not be real."]}, "run_times": {"this_property": ["Our DFT code, r²SCAN single point with Bader charges (24 atoms, 7×7×7 k-mesh, spin-polarised): 37 s on 16 vCPUs (AMD EPYC)."]}}